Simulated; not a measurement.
{"formula": "Ag2InAlTe4", "space_group": "I-4", "property": "point defect", "of": {"defect": "Al on In's site"}, "method": {"name": "DD-RSH-CAM supercell at one k-point, with the atoms held where r²SCAN+rVV10 left them after a search in PBEsol, and corrected for its size", "program": "VASP 6.6.1, with our DFT code for the band gap and the permittivities, and pydefect 0.10.1 for the correction", "known_error": "This sort of defect wasn't checked systematically, but donors' levels deeper than 0.1 eV were 0.4 eV from measured ones on average, and anion vacancies' 0.2 eV."}, "notes": ["Charges from +2 to −2 were calculated, in a supercell of 48 atoms whose images lie 11.9 Å apart. There, at one mean-value k-point, away from Γ, VASP relaxed 14 defect structures with PBEsol, and then, with r²SCAN+rVV10, the best at each charge that the defect held. A relaxation stops, often at its first step in the second functional, once it is predicted to gain under 4 meV more in the first or 8 meV in the second, and that gain is counted. One that runs out of steps may have up to 50 meV left. The size correction (after Kumagai and Oba) uses a static permittivity of 10.6 to 10.9 by axis.", "An electron that might trap itself beside it wasn't sought. Only the nearest neighbours are listed, so longer bonds may be left out.", "The remaining notes are on the crystal's structure and ground state.", "r²SCAN+rVV10 puts Cu's and Ag's filled d levels too high, so such a compound's gap is typically 0.6 to 1.1 eV too narrow, and can close.", "With spin–orbit coupling a gap in r²SCAN+rVV10 is usually too narrow, so it needn't be nearer the real one than the gap without."], "values": {"host_band_gap_eV": 1.84, "stable_charges": [0], "transition_levels": []}, "structure": {"cell": {"a": 6.407, "c": 12.401}, "sites": [["Ag", "2a", 0, 0, 0], ["Ag", "2c", 0, 0.5, 0.25], ["In", "2b", 0, 0, 0.5], ["Al", "2d", 0, 0.5, 0.75], ["Te", "8g", 0.2374, 0.2584, 0.8693]], "relaxed_in": "r²SCAN+rVV10", "starting_structure": "a calculated one, made by putting other elements into a structure from the Materials Project or the Crystallography Open Database and relaxing it with the learned potential PET-OMat"}, "ground_state": {"method": "r²SCAN+rVV10", "program": "our DFT code", "energy_above_hull_meV_per_atom": 0, "magnetic_order": "none"}, "notes_on_the_results": {"notes": ["VASP then ran DD-RSH-CAM on one of the defect's structures and on the perfect cell, with the atoms held. Those are the states that were stable in r²SCAN or might become so, and the hybrid hasn't tested any other charge. The valence-band top is the perfect cell's highest level, moved by r²SCAN's step from its k-point to the true top, and the gap of 1.8 eV is DD-RSH-CAM's by our DFT code. These values leave out spin–orbit coupling, which narrows the ground state's gap by 0.18 eV. DD-RSH-CAM's share of exact exchange falls from 100% at short range to 12% at long range, which is the inverse of the crystal's electronic permittivity, and is half way between at 0.4 Å.", "The defect is neutral at every Fermi level, with no level found in the gap. No positive state was found to be stable in the gap. No negative state was found to be stable in the gap.", "Counting from the valence-band top, the study from r²SCAN+rVV10's energies, in HSE06's gap of 1.5 eV, has no level in the gap.", "At a charge of 0, it has 4 Te at 2.64 Å, where In had 4 Te at 2.80 Å."]}, "run_times": {"this_property": ["Our DFT code, r²SCAN DFPT permittivity and Born charges with their ground state (8 atoms, 5×5×5 k-mesh, 7×7×7 k-mesh for the density and further k-points of its own for the field's response): 92 s on 16 vCPUs (AMD EPYC).", "Our DFT code, RPA@r²SCAN dielectric matrix at one q-point with its ground state (8 atoms, 4 k-points, 1,062 empty bands, 150 eV screening cutoff): 36 s on 16 vCPUs (AMD EPYC).", "Our DFT code, DD-RSH-CAM single point (8 atoms, 75 k-points): 70 s on 16 vCPUs (AMD EPYC).", "Our DFT code, DD-RSH-CAM's screened stand-in single point with band energies (8 atoms, 75 k-points, bands at 3 k-points): 1.8 min on 16 vCPUs (AMD EPYC).", "Our DFT code, r²SCAN single point, 2 runs (8 atoms): 15 s (36 k-points) and 30 s (144 k-points) on 4 vCPUs (Intel Xeon).", "Our DFT code, r²SCAN single point with band energies, 3 runs (8 atoms): from 8 s (36 k-points, bands at 3 k-points) to 37 s (36 k-points, bands at 49 k-points) on 4 vCPUs, summing to 64 s.", "Our DFT code, HSE06 single point with band energies (8 atoms, 75 k-points, bands at 3 k-points): 99 s on 16 vCPUs (AMD EPYC).", "Our DFT code, r²SCAN DFPT Γ-point phonons, permittivity and Born charges with their ground state (8 atoms, 5×5×5 k-mesh, 7×7×7 k-mesh for the density and further k-points of its own for the field's response): 2.3 min on 16 vCPUs (AMD EPYC).", "pydefect, finite-size charge corrections, 14 runs: 2 to 3 s each on 4 vCPUs (AMD EPYC), summing to 30 s.", "Its runs, timed or not, include those on the perfect crystal, and the semilocal search for the defect's structures."]}}